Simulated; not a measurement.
{"formula": "Ba3La2YTe6", "space_group": "C2/m", "property": "relaxed structure and formation energy", "method": {"name": "r²SCAN+rVV10", "program": "dft"}, "notes": ["A learned potential took the relaxation's first steps, and DFT finished it. No distortion of lower symmetry was looked for, except any that an order of spins or orbitals brings, so the crystal may be unstable against one.", "The values with spin–orbit coupling rest on a further run, with no atom moved. All the others leave it out.", "The hull is built from a list of measured and predicted phases of these elements, in the same method. Most of those were relaxed by a learned potential and then loosely by DFT, which in a few left the potential's cell as it was.", "In our tests the cohesive energies of 22 transition metals missed by 0.4 eV per atom on average, and a compound carries its elements' errors in proportion.", "The states at the Fermi level are averaged over about 0.1 eV.", "A label such as Ba1 counts that element's sites, in the structure's order.", "The formation energy is relative to bcc Ba, double hcp La, hcp Y (ferromagnetic in r²SCAN+rVV10, unlike the real metal; the moments lower that metal by about 40 meV per Y atom) and trigonal Te.", "Our list of phases has no other structure of this formula, so none was compared."], "structure": {"cell": {"a": 8.052, "b": 13.949, "c": 8.29, "beta": 108.9}, "sites": [["Ba", "2a", 0, 0, 0], ["Ba", "4g", 0, 0.3294, 0], ["La", "4h", 0, 0.1655, 0.5], ["Y", "2d", 0, 0.5, 0.5], ["Te", "4i", 0.2537, 0, 0.7283], ["Te", "8j", 0.2359, 0.3383, 0.7243]], "relaxed_in": "r²SCAN+rVV10", "before_relaxation": {"source": "a calculated one from the Alexandria database", "space_group": "C2/m", "cell": {"a": 8.117, "b": 14.044, "c": 8.339, "beta": 108.95}, "sites": [["Ba", "2a", 0, 0, 0], ["Ba", "4g", 0, 0.3298, 0], ["La", "4h", 0, 0.1657, 0.5], ["Y", "2d", 0, 0.5, 0.5], ["Te", "4i", 0.2522, 0, 0.7263], ["Te", "8j", 0.2358, 0.338, 0.7225]]}}, "values": {"formation_energy_eV_per_atom": -1.902, "energy_above_hull_meV_per_atom": 31, "cohesive_energy_eV_per_atom": 4.78, "band_gap_eV": 0.0, "states_at_fermi_level_per_eV_per_atom": 0.5, "unenhanced_sommerfeld_coefficient_mJ_per_K2_per_mol_of_atoms": 1.18, "density_g_per_cm3": 5.82, "volume_Å3_per_atom": 36.7, "magnetic_order": "none", "formation_energy_with_spin_orbit_eV_per_atom": -1.896, "band_gap_with_spin_orbit_eV": 0.0, "states_at_fermi_level_with_spin_orbit_per_eV_per_atom": 0.5, "dimensions_of_bonding": 3, "is_polar": false, "nearest_neighbours_Å": {"Y–Te": 3.14, "La–Te": 3.25, "Ba–Te": 3.41}, "neighbours": {"Ba1": "6 Te (4 at 3.42 and 2 at 3.50 Å) [BaTe₆ octahedron, angles 83 to 97°]", "Ba2": "6 Te (2 at 3.41, 2 at 3.43 and 2 at 3.47 Å) [BaTe₆ octahedron, angles 82 to 96°]", "La": "6 Te at 3.25 Å [LaTe₆ octahedron, angles 84 to 93°]", "Y": "6 Te (4 at 3.14 and 2 at 3.15 Å) [YTe₆ octahedron]", "Te1": "1 Y at 3.15 Å, 2 La at 3.25 Å and 3 Ba (2 at 3.43 and 1 at 3.50 Å)", "Te2": "1 Y at 3.14 Å, 2 La at 3.25 Å and 3 Ba (1 at 3.41, 1 at 3.42 and 1 at 3.47 Å)"}, "lowest_mixture_of_other_formulas": [{"formula": "BaTe", "space_group": "Fm-3m", "share_of_atoms": 0.5, "formation_energy_eV_per_atom": -2.114, "structure_is_from": "the Materials Project"}, {"formula": "LaTe", "space_group": "Fm-3m", "share_of_atoms": 0.333, "formation_energy_eV_per_atom": -1.842, "structure_is_from": "the Materials Project"}, {"formula": "YTe", "space_group": "P6_3/mmc", "share_of_atoms": 0.167, "formation_energy_eV_per_atom": -1.578, "structure_is_by_analogy": true}], "energy_above_that_mixture_meV_per_atom": 31}, "notes_on_the_results": {"notes": ["Through its 6 Te, each Ba shares edges with 6 Ba, 4 La and 2 Y, and corners with 4 La and 2 Y. Through its 6 Te, La shares edges with 6 Ba, 3 La and 3 Y, and corners with 6 Ba. Through its 6 Te, Y shares edges with 6 Ba and 6 La, and corners with 6 Ba.", "The YTe in the mixture lies 35 meV per atom below a measured form, which is in space group Fm-3m (COD 9008769).", "No lower state came from starting with parallel or opposed spins."], "on_the_method": {"known_error": "On compounds with a large volume per atom in our tests, it missed measured formation enthalpies by 0.06 eV per atom and volumes by 1.7% on average. Its competing phases and elements may have used any of our builds. Put on one zero, their energies agreed within 0.13 meV per atom in nine of ten, but about one magnetic run in fifty ended in another state."}}, "run_times": {"relaxation_and_ground_state": ["The learned potential PET-MAD, first guess at the structure, which DFT may not use (12 atoms): 15 s on 4 vCPUs (AMD EPYC).", "r²SCAN+rVV10 single point (12 atoms, 3×3×3 k-mesh, spin-polarised): 31 s on 4 vCPUs (AMD EPYC).", "r²SCAN+rVV10 single point, 10 runs (light settings): from 8 s (12 atoms, 100 k-points) to 34 s (24 atoms, 48 k-points, spin-polarised) on 16 vCPUs (AMD EPYC), summing to 3.4 min.", "r²SCAN+rVV10 relaxation, 2 runs (12 atoms): 22 s (100 k-points, 5 steps) and 31 s (6×6×6 k-mesh, 4 steps) on 16 vCPUs (AMD EPYC).", "r²SCAN+rVV10 single point with band energies (12 atoms, 108 k-points, bands at 150 k-points): 27 s on 16 vCPUs (AMD EPYC).", "r²SCAN+rVV10 single point with density of states (12 atoms, 45 k-points, 360-point k-mesh for the density of states): 16 s on 16 vCPUs (AMD EPYC).", "r²SCAN+rVV10+SOC single point with density of states (12 atoms, 45 k-points, 360-point k-mesh for the density of states): 78 s on 16 vCPUs (AMD EPYC).", "Together these used 1.7 vCPU-hours."]}}